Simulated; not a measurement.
{"formula": "Ba2PdAu4Ga3", "space_group": "P-4m2", "property": "orbital make-up of the electronic states", "method": {"name": "r²SCAN, with Löwdin's projections of the states", "program": "our DFT code", "known_error": "In our tests on 61 crystals, our DFT code and VASP agreed within 0.05 eV on a centre and 1 point on a share nine times in ten, but another choice of orbitals often changes a share by 10 to 60% of itself, and typically moves a centre by 0.1 eV, or by 0.3 for an early metal's d and 0.7 for a metal's p."}, "notes": ["Our DFT code projects the states on free atoms' orbitals, made orthogonal by Löwdin's method, and our own script averages over energy, so counts and shares are approximate.", "A shell's centre is the mean energy of the middle 80% of its filled states, over all its element's atoms, and its marks are the means around their 10% and 90% points. Its count includes its share of the bonds, so a formally empty shell has one too.", "Energies are from the Fermi level, and states are counted down to −12 eV, or −17 for Ba 5p, Ga 4s and Ga 4p. A shell may have gaps between its marks, so its centre is a mean and needn't be a level. Weight in a distant band can pull a mark far out, and the centre too.", "Densities of states are of both spins, and are converged to about 5%, except beside narrow peaks and in dips. Those at the Fermi level are averaged over about 0.1 eV, so beside a steep edge they take in its tail.", "The rest of the states lies in shells that aren't named, such as most elements' outer s, or in no orbital, as between the atoms. Most metals' empty p shells aren't projected on, so their neighbours' counts and shares take in part of that weight.", "The empty d shell of Ba is projected on for the shares, and not for the counts.", "The d shell of Ba is wide enough to take in part of the neighbours' states, so its weight at the Fermi level can be too high.", "These states are calculated without spin–orbit coupling, which would split Au 5d and Ba 5p."], "values": {"filled_shells": {"Ba 5p": {"electrons_per_atom": 6.0, "centre_eV": -13.5, "lower_mark_eV": -13.6, "upper_mark_eV": -12.7}, "Pd 4d": {"electrons_per_atom": 9.5, "centre_eV": -2.15, "lower_mark_eV": -4.5, "upper_mark_eV": -1.2}, "Au 5d": {"electrons_per_atom": 9.6, "centre_eV": -4.81, "lower_mark_eV": -5.8, "upper_mark_eV": -3.5}, "Ga 4s": {"electrons_per_atom": 1.5, "centre_eV": -6.15, "lower_mark_eV": -8.4, "upper_mark_eV": -1.3}, "Ga 4p": {"electrons_per_atom": 2.5, "centre_eV": -2.93, "lower_mark_eV": -6.7, "upper_mark_eV": -0.3}}, "states_at_the_fermi_level_per_eV_per_atom": 0.43, "mean_states_per_eV_per_atom_in_ranges_from_the_fermi_level": {"−1.5 to 0 eV": 0.5, "−0.3 to 0 eV": 0.47, "0 to 0.3 eV": 0.45, "0 to 1.5 eV": 0.44}, "shares_at_the_fermi_level_percent": {"Ga 4p": 46, "Ba 5d": 21, "Au 5d": 9, "Pd 4d": 5, "Ga 4s": 4, "the rest": 15}, "states_at_the_fermi_level_per_eV_per_atom_of_its_element": {"Ba 5d": 0.46, "Pd 4d": 0.24, "Au 5d": 0.093, "Ga 4s": 0.062, "Ga 4p": 0.67}}, "structure": {"cell": {"a": 4.604, "c": 10.741}, "sites": [["Ba", "2g", 0, 0.5, 0.2425], ["Pd", "1a", 0, 0, 0], ["Au", "1c", 0.5, 0.5, 0.5], ["Au", "1d", 0, 0, 0.5], ["Au", "2g", 0, 0.5, 0.8623], ["Ga", "1b", 0.5, 0.5, 0], ["Ga", "2g", 0, 0.5, 0.6186]], "relaxed_in": "r²SCAN", "starting_structure": "a calculated one from the Alexandria database"}, "ground_state": {"method": "r²SCAN", "program": "our DFT code", "energy_above_hull_meV_per_atom": 96, "magnetic_order": "none"}, "notes_on_the_results": {"notes": ["Within 1.5 eV of the Fermi level the density of states, per eV and atom and averaged over about 0.1 eV, is highest (0.92) at the lower end of that range. Within 1.5 eV of the Fermi level it is lowest (0.32) at +1.25 eV."]}, "run_times": {"this_property": ["Our DFT code, r²SCAN single point with density of states, 2 runs (10 atoms, 256 k-points, 1,176-point k-mesh for the density of states): 29 to 73 s each on 16 vCPUs.", "Of these, the runs added for the analysis of the shells (methods run: r²SCAN) used 7.7 vCPU-minutes.", "Of these, the runs added for the analysis of the Fermi level (methods run: r²SCAN) used 19 vCPU-minutes.", "A calculation may also rest on runs that weren't added for it."]}}